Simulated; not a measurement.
{"formula": "Y4IrGe3", "space_group": "Pmm2", "property": "relaxed structure and formation energy", "method": {"name": "r²SCAN", "program": "our DFT code", "known_error": "On alloys and other crystals with few anions or none in our tests, it missed measured formation enthalpies by 0.05 eV per atom and volumes by 1.5% on average. Its competing phases and elements may have used any of our builds. Put on one zero, their energies agreed within 0.13 meV per atom in nine of ten, but about one magnetic run in fifty ended in another state."}, "notes": ["A learned potential took the relaxation's first steps, and DFT finished it. No distortion of lower symmetry was looked for, except any that an order of spins or orbitals brings, so the crystal may be unstable against one.", "The values with spin–orbit coupling rest on a further run, with no atom moved. All the others leave it out.", "The hull is built from a list of measured and predicted phases of these elements, in the same method. Most of those were relaxed by a learned potential and then loosely by DFT, which in a few left the potential's cell as it was.", "In our tests the cohesive energies of 22 transition metals missed by 0.4 eV per atom on average, and a compound carries its elements' errors in proportion.", "The states at the Fermi level are averaged over about 0.1 eV.", "A label such as Y1 counts that element's sites, in the structure's order.", "The formation energy is relative to hcp Y (ferromagnetic in r²SCAN, unlike the real metal; the moments lower that metal by about 40 meV per Y atom), fcc Ir and diamond Ge.", "Our list of phases has no other structure of this formula, so none was compared."], "structure": {"cell": {"a": 3.998, "b": 4.197, "c": 10.755}, "sites": [["Y", "1a", 0, 0, 0], ["Y", "1b", 0, 0.5, 0.4867], ["Y", "1c", 0.5, 0, 0.7125], ["Y", "1d", 0.5, 0.5, 0.2175], ["Ir", "1a", 0, 0, 0.274], ["Ge", "1b", 0, 0.5, 0.7687], ["Ge", "1c", 0.5, 0, 0.4322], ["Ge", "1d", 0.5, 0.5, 0.9305]], "relaxed_in": "r²SCAN", "before_relaxation": {"source": "a calculated one from the Alexandria database", "space_group": "Pmm2", "cell": {"a": 4.018, "b": 4.206, "c": 10.794}, "sites": [["Y", "1a", 0, 0, 0], ["Y", "1b", 0, 0.5, 0.4865], ["Y", "1c", 0.5, 0, 0.7112], ["Y", "1d", 0.5, 0.5, 0.2165], ["Ir", "1a", 0, 0, 0.2733], ["Ge", "1b", 0, 0.5, 0.7679], ["Ge", "1c", 0.5, 0, 0.4327], ["Ge", "1d", 0.5, 0.5, 0.9302]]}}, "values": {"formation_energy_eV_per_atom": -0.942, "energy_above_hull_meV_per_atom": 64, "cohesive_energy_eV_per_atom": 5.35, "band_gap_eV": 0.0, "states_at_fermi_level_per_eV_per_atom": 0.62, "unenhanced_sommerfeld_coefficient_mJ_per_K2_per_mol_of_atoms": 1.47, "density_g_per_cm3": 7.05, "volume_Å3_per_atom": 22.56, "magnetic_order": "none", "formation_energy_with_spin_orbit_eV_per_atom": -0.94, "band_gap_with_spin_orbit_eV": 0.0, "states_at_fermi_level_with_spin_orbit_per_eV_per_atom": 0.61, "dimensions_of_bonding": 3, "is_polar": true, "nearest_neighbours_Å": {"Ir–Ge": 2.63, "Ge–Ge": 2.65, "Y–Ir": 2.95, "Y–Ge": 2.96}, "neighbours": {"Y1": "1 Ir at 2.95 Å, 6 Ge (4 at 2.99 and 2 at 3.25 Å) and 6 Y (2 at 3.68 and 4 at 3.72 Å)", "Y2": "5 Ge (4 at 2.96 and 1 at 3.03 Å), 2 Ir at 3.10 Å and 6 Y (2 at 3.52 and 4 at 3.78 Å)", "Y3": "7 Ge (4 at 2.96, 1 at 3.01 and 2 at 3.15 Å) and 6 Y (2 at 3.68 and 4 at 3.78 Å)", "Y4": "4 Ir at 2.96 Å, 3 Ge (1 at 3.09 and 2 at 3.12 Å) and 6 Y (2 at 3.52 and 4 at 3.72 Å)", "Ir": "2 Ge at 2.63 Å (99° apart) and 7 Y (1 at 2.95, 4 at 2.96 and 2 at 3.10 Å)", "Ge1 and Ge3": "2 Ge at 2.65 Å (98° apart) and 7 Y at 2.96 to 3.25 Å", "Ge2": "2 Ir at 2.63 Å (99° apart) and 7 Y (4 at 2.96, 1 at 3.01 and 2 at 3.12 Å)"}, "shortest_distances_of_other_pairs_Å": {"Ir–Ir": 4.0}, "lowest_mixture_of_other_formulas": [{"formula": "Y4Ge3", "space_group": "I-43d", "share_of_atoms": 0.583, "formation_energy_eV_per_atom": -1.013, "structure_is_by_analogy": true}, {"formula": "Y3Ir2Ge2", "space_group": "Pbcm", "share_of_atoms": 0.292, "formation_energy_eV_per_atom": -0.99, "structure_is_by_analogy": true}, {"formula": "YIrGe", "space_group": "Pnma", "share_of_atoms": 0.125, "formation_energy_eV_per_atom": -1.017, "structure_is_from": "the Materials Project"}], "energy_above_that_mixture_meV_per_atom": 64}, "repeats": [{"of": "relaxation and ground state", "report": ["VASP relaxed Y₄IrGe₃ again in r²SCAN, from our DFT code's structure but with its own starting spins, with VASP's own PAW files and energies of the elements. Our DFT code's values are in brackets.", "It has space group Pmm2, with a = 4.001 Å (3.998 Å), b = 4.195 Å (4.197 Å), c = 10.756 Å (10.755 Å), and no atom shifted by more than 0.002 Å within the cell.", "Formation energy: −0.947 eV per atom (−0.942).", "Volume: 22.57 Å³ per atom (22.56).", "Gap: 0.00 eV (0.00)."], "run_times": {"this_calculation": ["The learned potential PET-OMat, finite-difference Hessian to precondition DFT's relaxation, 2 runs (8 atoms): 8 to 12 s each on 4 vCPUs (AMD EPYC)."]}}], "notes_on_the_results": {"notes": ["The relaxed crystal is itself among the listed phases, one from Alexandria.", "No lower state came from starting with parallel spins."]}, "run_times": {"relaxation_and_ground_state": ["The learned potential PET-MAD, first guess at the structure, which DFT may not use (8 atoms): 13 s on 4 vCPUs (AMD EPYC).", "Our DFT code, r²SCAN single point, 5 runs (8 atoms): from 11 s (196 k-points, light settings) to 58 s (486 k-points) on 4 vCPUs (AMD EPYC), summing to 3.0 min.", "Our DFT code, r²SCAN relaxation (8 atoms, 200 k-points, 6 steps): 15 s on 16 vCPUs (AMD EPYC).", "Our DFT code, r²SCAN single point with band energies (8 atoms, 240 k-points, bands at 240 k-points): 15 s on 16 vCPUs (AMD EPYC).", "Our DFT code, r²SCAN single point with density of states (8 atoms, 120 k-points, 960-point k-mesh for the density of states): 13 s on 16 vCPUs (AMD EPYC).", "Our DFT code, r²SCAN+SOC single point with density of states (8 atoms, 120 k-points, 960-point k-mesh for the density of states): 41 s on 16 vCPUs (AMD EPYC).", "Together these used 35 vCPU-minutes."]}}